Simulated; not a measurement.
{"formula": "Mg30MnCrO32", "space_group": "P4/mmm", "property": "magnetic ground state among collinear orders", "method": {"name": "r²SCAN+U (U = 1.7 eV on Mn and 1 eV on Cr)", "program": "dft", "known_error": "On oxides and halides with a U in our tests, it told rightly whether a magnet has a net moment or is an antiferromagnet in 158 of 184, missed measured ordered moments by 0.3 μB on average, and gave an order to 10 of 11 that really have none. Its competing phases and elements may have used any of our builds. Put on one zero, their energies agreed within 0.13 meV per atom in nine of ten, but about one magnetic run in fifty ended in another state."}, "notes": ["The moments are spins alone, and a site's is that within a sphere whose radius is about 0.4 of its atom's shortest bond.", "A label such as O1 counts that element's sites, in the structure's order.", "In our tests on oxides, the gap in r²SCAN with a U missed measured ones by 0.5 eV on average, and was about as often too wide as too narrow."], "caution": "Some of these results are doubtful; see the notes after them.", "structure": {"cell": {"a": 8.416, "c": 8.495}, "sites": [["Mg", "1a", 0, 0, 0], ["Mg", "1c", 0.5, 0.5, 0], ["Mg", "2e", 0, 0.5, 0.5], ["Mg", "2f", 0, 0.5, 0], ["Mg", "4j", 0.25, 0.25, 0], ["Mg", "4k", 0.2505, 0.2505, 0.5], ["Mg", "8s", 0.2512, 0, 0.2488], ["Mg", "8t", 0.2509, 0.5, 0.2478], ["Mn", "1b", 0, 0, 0.5], ["Cr", "1d", 0.5, 0.5, 0.5], ["O", "2g", 0, 0, 0.2436], ["O", "2h", 0.5, 0.5, 0.2343], ["O", "4i", 0, 0.5, 0.25], ["O", "4l", 0.2504, 0, 0], ["O", "4m", 0.2567, 0, 0.5], ["O", "4n", 0.2473, 0.5, 0], ["O", "4o", 0.2507, 0.5, 0.5], ["O", "8r", 0.2499, 0.2499, 0.2506]], "relaxed_in": "r²SCAN+U (U = 1.7 eV on Mn and 1 eV on Cr)", "starting_structure": "a calculated one from the Materials Project"}, "values": {"magnetic_order": "ferromagnetic", "kind_of_order_is_decided_in_this_method": false, "net_moment_μB_per_formula_unit": 9.0, "magnetisation_T": 0.17, "site_moments_μB": {"Mn": 4.2, "Cr": 3.17, "O1": 0.04, "O2": 0.05, "O5": 0.04}, "list_of_orders": [{"order": "spins opposed in all of the Cr–Mn pairs at 5.95 Å and all of the Mn–Mn pairs at 8.50 Å", "energy_meV_per_magnetic_atom": -0.1}, {"order": "Cr opposed to Mn (spins opposed in all of the Cr–Mn pairs at 5.95 Å and none of the Mn–Mn pairs at 8.50 Å)", "energy_meV_per_magnetic_atom": -0.1}, {"order": "spins opposed in half of the Cr–Mn pairs at 5.95 Å and all of the Mn–Mn pairs at 8.50 Å", "energy_meV_per_magnetic_atom": -0.1}, {"order": "parallel spins", "energy_meV_per_magnetic_atom": 0}]}, "ground_state": {"method": "r²SCAN+U", "program": "dft", "energy_above_hull_meV_per_atom": 24}, "notes_on_the_results": {"notes": ["By their coarse meshes of k-points, the list's energies can be several meV off.", "The lowest orders that were compared lie within 1 meV per magnetic atom of each other, so in this method the crystal would order only below about 10 K, if at all, unless other pairs of spins couple more strongly.", "The lowest calculated mixture of competing phases rests on the fitted energy of Mn, with which that metal's compounds are usually off by 0.1 eV for each of its atoms, and seldom by over 0.3. Alloys and other metal-rich compounds of Mn are left out in r²SCAN+U, and one of them might lower the mixture.", "The magnetic order is undecided, since the lowest states are too close to rank with confidence. One of them has opposed spins and no net moment, and the values are for another.", "No state is clearly lower than this one, of those found from six collinear starts. The list's distances and energies, per Mn or Cr atom, are from rougher runs with fewer k-points, on the structure relaxed from parallel spins. With the full k-points, and relaxed only where that promised a gain, the best other state lies 0.1 meV per Mn or Cr atom lower. That is so slight that parallel spins are shown by convention. The list leaves out further states, from −0.1 up.", "The electrons with a U may settle in several states, and this is the lowest that a search found in this cell."]}}